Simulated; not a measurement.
{"formula": "SnV2Cl6", "space_group": "C2/m", "property": "effective masses", "method": {"name": "r²SCAN+U+rVV10 without spin–orbit coupling or phonons, as the bare bands' conductivity masses, averaged over each edge's carriers at 300 K", "program": "The DFT code and BoltzTraP2 26.3.1"}, "notes": ["A carrier's mass is the harmonic mean over directions.", "The distance to the next band is the least at one k-point, among the states within 0.1 eV of the edge.", "Spin–orbit coupling on its heavy atoms can change the masses markedly.", "The moments are held in their order, which a real crystal may have lost at 300 K. Another order, even of nearly the same energy, can halve or double a heavy mass.", "Values are capped at 50 mₑ. A heavier mass is only rough, and the interpolation's noise can make it far too light.", "These masses can depend strongly on the U, and with the same U two codes differed by a quarter in one of our tests. Real carriers in such a crystal may hop as small polarons, which are left out.", "Coordinates of k are in the reciprocal axes of the conventional cell.", "The remaining notes are on the crystal's structure and ground state.", "In our tests on five chlorides and bromides, the gap in r²SCAN with a U was up to 1.5 eV too narrow.", "r²SCAN+U+rVV10 can choose the wrong magnetic order, or give one to a crystal that really has none."], "caution": "Some of these results are doubtful; see the notes after them.", "structure": {"cell": {"a": 13.605, "b": 3.743, "c": 8.847, "beta": 101.32}, "sites": [["Sn", "2a", 0, 0, 0], ["V", "4i", 0.3249, 0, 0.6538], ["Cl", "4i", 0.0489, 0, 0.3283], ["Cl", "4i", 0.3015, 0, 0.367], ["Cl", "4i", 0.3429, 0, 0.9402]], "relaxed_in": "r²SCAN+U+rVV10 (U = 1 eV on V)", "starting_structure": "a calculated one from the Alexandria database"}, "values": {"electron_mass_mₑ": 2.3, "electron_masses_by_direction_mₑ": {"along b": 0.98, "along a": 3.9, "normal to the ab plane": "over 50"}, "electron_mass_within_layers_mₑ": 1.8, "electron_density_of_states_mass_mₑ": 6.3, "effective_density_of_conduction_states_at_300_K_per_cm3": 4e+20, "conduction_bottom_at": "near k = (0.05, 0.43, 0.06)", "distance_to_the_next_conduction_band_of_its_spin_eV": 0.66, "hole_mass_mₑ": 5.9, "hole_masses_by_direction_mₑ": {"along b": 3.3, "at 6° from [101]": 8.0, "at 19° from [10−1]": 12}, "hole_mass_within_layers_mₑ": 4.7, "hole_density_of_states_mass_mₑ": 4.6, "effective_density_of_valence_states_at_300_K_per_cm3": 2.5e+20, "valence_top_at": "zone-boundary point k = (1, 0, −0.5)", "distance_to_the_next_valence_band_of_its_spin_eV": 0.27}, "ground_state": {"method": "r²SCAN+U+rVV10", "program": "dft", "energy_above_hull_meV_per_atom": 61, "magnetic_order": "antiferromagnetic"}, "notes_on_the_results": {"notes": ["Electrons, whose edge lies at a point near k = (0.05, 0.43, 0.06): 0.98 mₑ along b, 3.91 along a and 80 normal to the ab plane, with a harmonic mean of 2.33. Within the layers the mass runs from 0.98 mₑ along b to 14.0 at 24° from [101], with a harmonic mean of 1.84. Their density-of-states mass, with all bands and valleys, is 6.34 mₑ. At the edge's own wavevector, the next band of its spin lies 0.85 eV higher. Among the states within 0.1 eV of the edge, that vertical distance falls to about 0.66 eV."], "on_the_method": {"known_error": "We have no test on magnets or on bands as narrow as its holes', whose masses depend strongly on the functional and the U, and whose real carriers often hop as small polarons."}}, "run_times": {"this_property": ["r²SCAN+U+rVV10 single point with band energies, 6 runs (9 atoms, 200 k-points, spin-polarised): from 18 s (bands at 1 k-point) to 63 s (bands at 320 k-points) on 16 vCPUs (Intel Xeon), summing to 4.1 min.", "BoltzTraP2, band interpolation and Boltzmann transport (9 atoms, 8 bands, 584 irreducible k-points): 9 s on 4 vCPUs (AMD EPYC).", "Together these used 67 vCPU-minutes."]}}